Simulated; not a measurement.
{"formula": "C13H14ClNO2S2", "space_group": "P2_1", "property": "band gap", "method": {"name": "HSE06, without phonons or spin–orbit coupling, but for the values that name the coupling", "program": "dft", "known_error": ""}, "notes": ["Coordinates of k are in the reciprocal axes of the conventional cell."], "values": {"band_gap_eV": 3.58, "gap_type": "indirect", "valence_top_at": "Γ", "conduction_bottom_at": "zone-boundary point k = (0.5, 0, −0.5)", "least_direct_gap_eV": 3.62, "least_direct_gap_at": "zone-boundary point k = (0, 0, 0.5)", "band_gap_with_spin_orbit_eV": 3.58}, "structure": {"cell": {"a": 7.598, "b": 8.194, "c": 11.443, "beta": 91.9}, "sites": [["C", "2a", 0.0197, 0, 0.254], ["C", "2a", 0.0335, 0.3773, 0.942], ["C", "2a", 0.0341, 0.3314, 0.5757], ["C", "2a", 0.0912, 0.5867, 0.3224], ["C", "2a", 0.1202, 0.7305, 0.3857], ["C", "2a", 0.1255, 0.4159, 0.6829], ["C", "2a", 0.2313, 0.4947, 0.2838], ["C", "2a", 0.2575, 0.966, 0.115], ["C", "2a", 0.2672, 0.5365, 0.6487], ["C", "2a", 0.2924, 0.7817, 0.4096], ["C", "2a", 0.298, 0.8295, 0.0305], ["C", "2a", 0.4015, 0.5489, 0.3097], ["C", "2a", 0.4347, 0.691, 0.3725], ["H", "2a", 0.0135, 0.9257, 0.4857], ["H", "2a", 0.0427, 0.0456, 0.6961], ["H", "2a", 0.1273, 0.2002, 0.4473], ["H", "2a", 0.1822, 0.3184, 0.7369], ["H", "2a", 0.2098, 0.3823, 0.2357], ["H", "2a", 0.2085, 0.6505, 0.6177], ["H", "2a", 0.2686, 0.0862, 0.0742], ["H", "2a", 0.3161, 0.8926, 0.4597], ["H", "2a", 0.355, 0.5635, 0.7236], ["H", "2a", 0.3287, 0.7145, 0.0749], ["H", "2a", 0.3412, 0.9614, 0.1941], ["H", "2a", 0.3442, 0.4866, 0.5784], ["H", "2a", 0.4022, 0.8615, 0.9718], ["H", "2a", 0.4311, 0.2263, 0.6051], ["O", "2a", 0.1076, 0.1089, 0.2995], ["O", "2a", 0.1659, 0.2347, 0.5254], ["N", "2a", 0.0733, 0.9384, 0.147], ["S", "2a", 0.0936, 0.8058, 0.9457], ["S", "2a", 0.2509, 0.3788, 0.9532], ["Cl", "2a", 0.4204, 0.9338, 0.7359]], "relaxed_in": "r²SCAN+rVV10", "starting_structure": "a measured one from the Crystallography Open Database"}, "ground_state": {"method": "r²SCAN+rVV10", "program": "dft", "energy_above_hull_meV_per_atom": 218, "band_gap_eV": 2.69, "magnetic_order": "none"}, "notes_on_the_results": {"notes": ["Spin–orbit coupling doesn't change the gap in r²SCAN on this structure, and so is taken not to change HSE06's."]}, "run_times": {"this_property": ["HSE06 single point with band energies (66 atoms, 18 k-points, bands at 6 k-points): 37 s on 32 vCPUs (Intel Xeon).", "r²SCAN single point, 2 runs (66 atoms): 11 s (18 k-points) and 35 s (60 k-points) on 16 vCPUs (Intel Xeon).", "r²SCAN single point with band energies, 2 runs (66 atoms, 18 k-points): 37 s (bands at 47 k-points) and 70 s (bands at 27 k-points) on 16 vCPUs (Intel Xeon).", "r²SCAN+SOC single point with band energies (66 atoms, 18 k-points, with a search for the band edges over many further k-points): 4.0 min on 16 vCPUs (Intel Xeon).", "Together these used 2.1 vCPU-hours.", "Of these, the runs added for a study of the band edges with spin–orbit coupling (methods run: r²SCAN, r²SCAN+SOC) used 1.7 vCPU-hours.", "A calculation may also rest on runs that weren't added for it."]}}